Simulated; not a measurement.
{"step": "Mo(N(CH3)2)4* → Mo(CH3NCH2)(N(CH3)2)3* + H*", "covered_by": "Si*, 26 in the cell, or 15.7 a nm²", "face": "tetragonal MoSi₂(112)", "about": "Part of a network of reactions for the thermal atomic layer deposition of MoSi2 on itself. The slab was cut from the crystal at rev-vdW-DF2's lattice (a = 3.215, c = 7.867 Å), and is 8.3 Å thick, with its lowest 57% of atoms held and Si outermost. In rev-vdW-DF2 it had the lowest surface energy of 19 endings of 9 low-index faces that aren't polar, each in its smallest cell, at chemical potentials midway between those of the film's equilibria with its two neighbouring solids. In rev-vdW-DF2's tests of this slab with Cl, CO and an adatom, a finer k-mesh than the energies' moved an energy of adsorption by up to 0.02 eV (1.8%), a wider cell (where the site was the same) by 0.03 eV (2.3%), and more held layers by 0.09 eV (7.4%), where the percentages are of those energies' mean size. Its outer atoms shift off their symmetric places, in patterns that lie within 0.02 eV a cell of one another. The film is taken to be this form of the crystal, though it may grow in another, or be amorphous.", "method": "Plane-wave PAW DFT in our DFT code. rev-vdW-DF2 made the structures and vibrations, from starts that learned potentials proposed, and r²SCAN+rVV10, optB88-vdW and RPBE are single points on those structures. optB88-vdW is close kin to rev-vdW-DF2, so their agreement shows little. RPBE has no dispersion, so it binds large fragments too weakly, to the slab and to each other. A star marks what is adsorbed. Energies are electronic, with no zero-point energy unless they say so. PET-MAD ran with D3 dispersion. The slab is Mo32Si80, with its lowest 64 atoms held, in a cell of 1.65 nm² by 30 Å, with a dipole correction. Its k-mesh is 2×2 shifted for structures and 2×2 shifted for energies, which are extrapolated from a Gaussian smearing of 0.2 eV. Each energy had a search for lower electronic states. rev-vdW-DF2's also tested for a magnet, and the other methods have spin only where it found one. In a bond or a structure the slab's atoms are marked (s) and the layer's (l), and z is from the slab's highest atom under the layer alone. Atoms count as bonded within 1.22 times the sum of their covalent radii plus 0.1 Å, and hollows of different stacking aren't told apart. Wavenumbers are with the slab held still, so by the reduced mass the stretch of a bond to one of its atoms is too low, by up to about half where that atom is much the lighter. The layer is held still too, so the stretch of a heavy atom's bond to one of its light atoms can be several times too low. The layer serves as the surface. Its atoms stay near their places in the lowest arrangement found in which all touch the slab, and none of the slab's moves by over about 1.8 Å. Each energy is taken against that layer alone. Whatever the equation names is added to the whole layer. Whether such a layer would form, or last at a process's temperature, isn't tested here. Each reactant and product is at its lowest found, in a cell of its own with the whole layer.", "the_layer_alone_in_rev-vdW-DF2": {"copies_by_their_bonds": {"Si to 1 Si": 10, "Si to 1 Mo and 2 Si": 4, "Si to 1 Mo and 3 Si": 4, "Si to 1 Mo and 4 Si": 2, "Si to 2 Si": 2, "Si to 1 Mo and 1 Si": 2, "Si to 4 Si": 1, "Si to 3 Si": 1}, "contacts_of_bonding_length_between_copies": {"Si–Si": 41}, "it_rebuilds_the_face": "It moves atoms of the slab by up to about 1.4 Å."}, "search": "The learned potential PET-MAD began 18 scans and 40 guesses with the bonds half made, and refined the lowest. DFT tried 2 of its lowest paths, and a lower one may exist. Moves between sites are taken to be faster than the step.", "known_errors": ["Against 15 barriers of small molecules on Ru, Rh, Ir and NiAl, derived from measurements (three are those of functionals that match molecular beams, one of them RPBE), the mean absolute error was 0.41 eV (46% of the mean size) in rev-vdW-DF2, 0.50 (55%) in r²SCAN+rVV10, 0.35 (39%) in optB88-vdW and 0.16 (18%) in RPBE. On average rev-vdW-DF2 put the 7 from the gas 0.56 eV (77%) too low, the 5 splittings on the surface 0.29 eV (31%) too low and the 3 recombinations 0.28 eV (22%) too high. In rev-vdW-DF2, 29 differences between them of over 0.2 eV (0.87 on average) were 58% off, and 86% had the right sign. So rev-vdW-DF2 missed our pass mark (0.2 eV and 25%, with differences under 50% off and 85% right in sign). RPBE met it. Trends between faces are barely tested. No measured case had a halogen, a precursor or a large ligand, or was on Mo or a silicide.", "In all 26 whole reactions that were checked against tabulated enthalpies (of metal halides, carbonyls and RuO₄), all four methods put the way from the gaseous precursor to the film too far uphill, by a mean 1.6 to 1.9 eV a molecule (47% to 57% of the mean size). Their spread doesn't show this error, and how it's shared among the steps is unknown.", "That check is of clean faces. Among spectators only two values were checked, water's binding among O on Ru and CO's barrier to burning among O on Rh (with 0.44 of a layer, against the measured 0.5), and the mean absolute error was 0.18 eV (20% of the mean size) in rev-vdW-DF2, 0.33 (37%) in r²SCAN+rVV10, 0.18 (21%) in optB88-vdW and 0.27 (30%) in RPBE. These are too few for a pass.", "A lower arrangement may exist. A fragment that is no step's reactant has seldom had such a start.", "Of 161 random states and tops on covered faces, a search twice as long from another seed found one lower by over 0.1 eV for 29 (18%), by 1.12 eV at most, and only a higher one for 25. It found one for 1 of the 2 that had none.", "In 14 random cases with no spin in the narrower cells, VASP's r²SCAN+rVV10 gave the saddles' heights over their two ends within 0.008 eV of this program's on average (1.0% of their mean size), and 0.04 eV at worst."], "outcome": "The top is a saddle that was converged on DFT's forces, with a negative curvature along its mode. DFT relaxations from its two sides gave the structures before and after it. Those could stop at 0.05 eV/Å, so either may be a shelf and no true minimum.", "top_above_the_reactants_eV": {"covered": {"r²SCAN+rVV10": 1.37, "optB88-vdW": 1.54, "RPBE": 1.22}, "clean": {"rev-vdW-DF2": 1.21, "r²SCAN+rVV10": 1.2, "optB88-vdW": 1.2, "RPBE": 1.21}}, "top_above_the_free_molecule_eV": {"covered": {"rev-vdW-DF2": -1.58, "r²SCAN+rVV10": -1.84, "optB88-vdW": -1.82, "RPBE": 0.9, "range": "2.74 eV, 179% of their mean size (0.26 eV without RPBE)", "signs": "differ, but only by RPBE's"}, "clean": {"rev-vdW-DF2": -1.94, "r²SCAN+rVV10": -2.22, "optB88-vdW": -1.99, "RPBE": 0.92}}, "rise_of_the_top_from_the_clean_face_eV": {"rev-vdW-DF2": 0.36, "r²SCAN+rVV10": 0.38, "optB88-vdW": 0.17, "RPBE": -0.02, "range": "0.40 eV, 172% of their mean size (0.21 eV without RPBE)", "signs": "too near zero to tell"}, "rates": {"about": "By transition-state theory, at kT/h over the highest in free energy of the top and the two sides, with no tunnelling, diffusion or count of equivalent paths. Where two fragments meet, a constant is per site, and is to be multiplied by both coverages. The adsorbate's atoms vibrate harmonically on a rigid slab, with imaginary modes and those under 50 cm⁻¹ raised to that, which understates the entropy of what is loosely bound. They leave out the layer's own vibrations and the entropy of its arrangements. The products apart have no energy here, so no rise to them is counted.", "°C": [200, 300, 400], "forward": {"rev-vdW-DF2_zero_point_change_to_the_top_eV": -0.16, "rev-vdW-DF2_prefactor_over_the_top_at_300_°C_per_s": "3.7e+12", "log10_rate_constant_per_s": {"rev-vdW-DF2": [0.4, 2.6, 4.1], "r²SCAN+rVV10": [-0.4, 1.9, 3.6], "optB88-vdW": [-2.2, 0.5, 2.3], "RPBE": [1.2, 3.2, 4.7], "range": [3.4, 2.7, 2.4], "range_without_RPBE": [2.6, 2.1, 1.8]}}, "from_the_gas": {"about": "Of an ideal gas that is trapped at every collision, and then either leaves or takes this step, on 15 sites a nm².", "collisions_per_site_and_s_at_10_Pa": [4900.0, 4400.0, 4100.0], "log10_chance_per_collision": {"rev-vdW-DF2": [0.0, 0.0, 0.0], "r²SCAN+rVV10": [0.0, 0.0, 0.0], "optB88-vdW": [0.0, 0.0, 0.0], "RPBE": [-19.0, -17.3, -16.0], "range": [19.0, 17.3, 16.0], "range_without_RPBE": [0.0, 0.0, 0.0]}}}, "in_rev-vdW-DF2": {"apart": {"Mo(N(CH3)2)4*": "Mo to 3 Si; N to 1 Si (×2)"}, "along_the_path": {"before": {"eV_against_the_top_on_the_structures_mesh": -0.89, "parting_C29–H31_Å": 1.11, "bonded": "Mo to 3 Si; N to 1 Si (×2)"}, "top": {"eV_against_the_top_on_the_structures_mesh": 0.0, "parting_C29–H31_Å": 1.72, "bonded": "Mo to 3 Si; N to 1 Si (×2); H to 1 Si"}, "after": {"eV_against_the_top_on_the_structures_mesh": -0.06, "parting_C29–H31_Å": 2.27, "bonded": "Mo to 3 Si; N to 1 Si (×2); H to 1 Si"}}, "at_the_top": {"bonds_to_the_slab_Å": {"Mo1–Si(l)": [2.5, 2.57, 2.8], "N15–Si(l)": [1.85], "N24–Si(l)": [1.83], "H31–Si(l)": [1.62]}, "own_bonds_Å": {"Mo1–N6": 2.0, "C2–N6": 1.46, "N6–C7": 1.45, "Mo1–N15": 2.23, "C11–N15": 1.48, "N15–C16": 1.48, "Mo1–N24": 2.37, "C20–N24": 1.47, "N24–C25": 1.47, "Mo1–N33": 2.07, "C29–N33": 1.33, "N33–C34": 1.48}, "bader_charge_e": -1.13, "bader_charges_e": {"Mo1": 1.29, "C2": 0.32, "N6": -1.03, "C7": 0.34, "C11": 0.3, "N15": -1.36, "C16": 0.28, "C20": 0.31, "N24": -1.35, "C25": 0.32, "C29": 0.47, "N33": -1.1, "C34": 0.31}, "work_function_eV": {"the_layer_alone": 4.7, "with_it": 3.36}, "wavenumbers_cm-1": "455i 48 67 74 89 102 110 126 137 152 159 170 186 204 205 210 242 246 250 255 257 266 269 273 283 288 298 310 326 329 336 363 412 417 445 508 518 527 533 635 822 891 908 919 922 998 1005 1019 1021 1045 1064 1067 1073 1080 1095 1103 1117 1128 1129 1134 1201 1206 1208 1212 1236 1376 1378 1379 1379 1384 1399 1406 1409 1412 1418 1419 1425 1426 1430 1433 1434 1441 1443 1447 1451 1455 1464 1483 2849 2860 2877 2898 2899 2900 2908 2920 2921 2949 2962 2966 2970 2975 2975 2981 3005 3016 3028 3039 3054 3061 3076", "structure_Å": "Mo1 0.00 0.00 4.34; C2 -0.03 2.66 5.73; H3 -0.81 3.06 6.41; H4 0.91 3.21 5.95; H5 -0.31 2.90 4.69; N6 0.15 1.22 5.91; C7 0.56 0.93 7.27; H8 1.47 1.51 7.55; H9 0.79 -0.14 7.39; H10 -0.23 1.20 8.00; C11 3.01 -0.84 5.20; H12 2.86 -0.47 6.22; H13 2.70 -1.89 5.14; H14 4.08 -0.77 4.95; N15 2.22 0.00 4.26; C16 2.71 1.39 4.36; H17 2.09 2.07 3.75; H18 2.64 1.72 5.41; H19 3.76 1.48 4.03; C20 -3.19 -1.01 4.52; H21 -4.19 -0.83 4.09; H22 -3.34 -1.32 5.57; H23 -2.72 -1.84 3.97; N24 -2.36 0.19 4.44; C25 -2.94 1.24 5.31; H26 -2.76 1.00 6.37; H27 -2.51 2.22 5.08; H28 -4.03 1.31 5.14; C29 0.39 -2.98 4.95; H30 1.13 -2.98 4.14; H31 -0.61 -3.95 3.93; H32 0.44 -3.80 5.69; N33 -0.17 -1.83 5.31; C34 -0.98 -1.93 6.53; H35 -1.43 -0.97 6.78; H36 -0.35 -2.25 7.37; H37 -1.78 -2.68 6.40; Si(l) -0.27 -0.92 1.95; Si(l) -1.80 0.82 2.81; Si(l) 2.04 -0.70 2.56; Si(l) -0.84 -4.74 2.53"}}, "doubts": ["Some of these results are doubtful; see the notes after them."], "notes_on_the_results": {"doubts": ["Mo(N(CH3)2)4* moves distant atoms of the slab or the layer by up to 1.4 Å, so its energy may include a change of the face itself.", "In rev-vdW-DF2 1 of 4 starts of Mo(N(CH3)2)4* didn't stay as they were. The lowest of those moved an atom of the surface by 1.7 Å, 0.65 eV below the given state, which may be short-lived.", "In rev-vdW-DF2 1 of 6 starts of Mo(N(CH3)2)4* on the clean face didn't stay as they were. The lowest of those became Mo(N(CH3)2)3* + N(CH3)2*, 0.16 eV below the given state, which may be short-lived.", "The layer itself may not last. In rev-vdW-DF2 a structure of it in which a copy rose out of contact with the slab lay 0.45 eV lower, and was set aside."]}, "run_times": ["a search for a fragment's layers with the learned potential PET-MAD (151 atoms): 5,990 s on 16 vCPUs (AMD EPYC).", "anneals by molecular dynamics, and relaxations with a learned potential, and not DFT, 2 runs (138 to 140 atoms): 32 to 97 s each on one shared H100.", "relaxations with a learned potential, and not DFT, 2 runs (138 to 140 atoms): 2 s each on one shared H100.", "rev-vdW-DF2 relaxation of a slab in our DFT code, 12 runs (138 to 140 atoms): 125 to 1,508 s each on 16 vCPUs (AMD EPYC, Intel Xeon).", "rev-vdW-DF2 single point on a slab in our DFT code, with a search for lower electronic states, 4 runs (138 to 175 atoms): 54 to 275 s each on 16 vCPUs (AMD EPYC, Intel Xeon).", "a search for a fragment's poses with the learned potential PET-MAD (175 atoms): 2,614 s on 16 vCPUs (AMD EPYC).", "a search for a step's saddles with the learned potential PET-MAD (175 atoms): 4,628 s on 16 vCPUs (AMD EPYC).", "rev-vdW-DF2 search for a saddle and its ends in our DFT code, with the learned potential PET-MAD choosing the steps (175 atoms): 2,515 s on 16 vCPUs (AMD EPYC).", "r²SCAN+rVV10 single point on a slab in our DFT code, with a search for lower electronic states, 2 runs (138 to 175 atoms): 135 to 939 s each on 16 vCPUs (AMD EPYC, Intel Xeon).", "optB88-vdW single point on a slab in our DFT code, with a search for lower electronic states, 2 runs (138 to 175 atoms): 69 to 101 s each on 16 vCPUs (AMD EPYC).", "RPBE single point on a slab in our DFT code, with a search for lower electronic states, 2 runs (138 to 175 atoms): 82 to 97 s each on 16 vCPUs (Intel Xeon).", "rev-vdW-DF2 force constants of an adsorbate by finite differences in our DFT code, 7 runs (175 atoms): 844 to 2,621 s each on 16 vCPUs (AMD EPYC, Intel Xeon)."]}